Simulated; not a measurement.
{"material": "amorphous SiO₂/largely crystalline HfO₂ with an oxide layer of 75% Rb and 25% Ta", "family": "dipole layers between amorphous silica and largely crystalline hafnia", "design": {"dopant": "Ta", "codopant": "Rb", "share": 75}, "added_cations_1e14_per_cm2": {"Rb": 5.44, "Ta": 1.81}, "method": "Learned potentials made this structure. NEP89 quenched the two films, and PET-MAD relaxed them, and then, with every mass set to 25 u, melted the middle of the stack at 5000 K, held it at 3200 K for 4.5 ps, cooled it to 1400 K in 9 ps and then to 100 K, and relaxed it. r²SCAN at 500 eV (PAW, Γ point, dipole correction) then relaxed it for up to 12 steps, towards 0.12 eV/Å. Atoms tagged 0 stayed where the potentials put them, and those tagged 2 moved as one body. The undoped stacks' and crystalline oxides' values were calculated beforehand in the DFT code, with the same PAW files. A threshold shift is the vacuum step of a blank, which is the same stack with a layer of HfO₂, less this stack's.", "check_against_measurements": "This method missed its check: for six elements, differences between mean shifts were 0.32 V off, where 0.25 was allowed and predicting no change gives 0.44. That supports a large change's direction, and not its size. The other quantities are unchecked. No measured shift was compared for Rb.", "limits": "There is no silicon channel, gate metal or fixed charge, and the layer was put at the interface by hand. The potentials have no explicit long-range electrostatics. PET-MAD's energies favour large dipoles more than r²SCAN's do, so it probably exaggerates differences between layers. The slab's free faces can set its gap. The melt's height is fixed by an assumed volume for each oxide, which the added thickness mostly repeats.", "note": "This is one small glass. Its step scatters from glass to glass by 0.6 to 1.2 V, depending on the layer, so only the mean of many is a prediction. A state's shares are as the DFT code divides it among the atoms, and another division would give other shares.", "zero_of_the_shifts": "The blank only adds HfO₂ to HfO₂, which should shift nothing, yet its vacuum step lies 0.26 ± 0.05 V from that of the stack with no layer, for an unknown cause. So the zero of these shifts is unsure by about that much, and those from the blank were mostly more negative than the measured ones.", "threshold_shift_of_all_cells_V": {"mean": -1.514, "standard_error": 0.102, "cells": 122, "mean_from_the_stack_with_no_layer": -1.242}, "r2SCAN": {"vacuum_step_hafnia_less_silica_eV": -0.403, "slab_gap_eV": 4.154, "highest_filled_state_shares": {"O": 0.95, "Si": 0.0, "Hf": 0.05, "Rb": 0.0, "Ta": 0.0}, "lowest_empty_state_shares": {"O": 0.43, "Si": 0.03, "Hf": 0.1, "Rb": 0.02, "Ta": 0.42}, "threshold_shift_V": -1.19, "largest_force_left_eV_per_angstrom": 0.068, "dopants": {"Rb": {"effective_coordination_number": 5.91, "oxygen_bond_angstrom": 2.975, "share_of_its_oxygens_on_Si": 0.58, "share_of_its_oxygens_on_Hf": 0.38}, "Ta": {"effective_coordination_number": 4.55, "oxygen_bond_angstrom": 1.909, "share_of_its_oxygens_on_Si": 0.11, "share_of_its_oxygens_on_Hf": 0.67}}, "Si_O_Si_bridges": 46, "oxygens_on_one_Si": 4, "O_O_bonds": 0}, "structure_from_the_learned_potentials": {"cell_angstrom": [10.5, 10.5, 29.0], "elements": "O O O Si O Si O Si O O O Si Si O Si O Si O O Si O O O Si Si O O O Si Si O Si O Si O Si O Si O Si O O Si O Si O O O O Si O O O O O O O O O O Si O Si O Si O O O O O Si O O O O O Hf O Hf Hf Hf Hf O O O O Hf O O Hf O O Hf O O Hf O O Hf O O O Hf O O O O Hf O Hf Hf O O O Hf O Hf O Hf O Hf O O Hf O O O O O O O O O O Hf Hf O Hf O Hf O O Hf O O Rb Ta O O Rb O O Rb Ta Rb Rb O Rb O O", "tags": "0001011001011100000101101101110001101010100110110100101011000011010100011111211122112121222222122211211121212212221112121112222121121121221221121111111111111111", "positions_angstrom": [[5.747, 2.725, 7.424], [1.735, 3.892, 5.456], [0.318, 4.396, 7.602], [6.346, 2.976, 8.936], [6.294, 5.914, 7.284], [4.78, 3.787, 11.499], [1.322, 3.936, 9.854], [0.259, 4.372, 5.975], [9.318, 0.576, 5.194], [0.539, 4.967, 12.169], [5.131, 6.697, 5.188], [0.622, 8.822, 11.786], [0.61, 5.115, 9.012], [1.07, 2.329, 11.861], [8.843, 1.992, 5.854], [10.344, 5.91, 5.571], [7.461, 5.685, 8.386], [9.013, 8.357, 5.834], [1.593, 8.544, 7.558], [6.247, 9.208, 11.252], [6.5, 4.325, 5.233], [5.631, 9.018, 9.713], [10.479, 10.308, 12.199], [5.953, 2.95, 5.835], [1.661, 8.025, 9.087], [5.676, 5.209, 11.744], [3.918, 0.04, 8.421], [9.872, 5.652, 9.953], [9.861, 5.966, 11.558], [4.327, 8.948, 8.776], [9.634, 3.344, 5.364], [9.035, 6.769, 6.036], [1.346, 0.962, 8.226], [1.546, 3.844, 11.452], [5.115, 2.65, 12.508], [6.416, 5.857, 5.655], [0.636, 8.732, 10.114], [2.049, 9.017, 6.075], [7.101, 1.756, 9.711], [10.226, 0.905, 8.257], [7.094, 6.406, 9.758], [4.352, 7.884, 7.527], [3.193, 3.701, 6.184], [1.564, 6.415, 8.933], [6.922, 6.186, 11.343], [0.735, 9.336, 5.218], [3.122, 8.395, 9.706], [6.667, 7.695, 11.861], [9.304, 1.963, 7.423], [8.246, 0.997, 10.588], [8.743, 6.346, 7.608], [9.842, 10.011, 7.53], [6.88, 10.11, 16.868], [4.4, 3.028, 5.27], [7.648, 10.053, 11.017], [3.531, 5.275, 6.665], [1.982, 8.692, 12.528], [5.114, 3.459, 9.896], [7.236, 1.981, 5.519], [2.794, 10.474, 6.183], [9.833, 9.723, 5.93], [7.792, 6.409, 5.08], [10.34, 1.409, 12.523], [8.832, 1.789, 11.925], [3.943, 6.858, 6.291], [9.635, 0.898, 9.742], [7.516, 4.09, 8.703], [10.102, 7.495, 12.081], [2.828, 7.73, 5.477], [3.059, 2.506, 7.306], [2.815, 0.906, 7.535], [5.316, 9.798, 12.364], [7.772, 5.353, 16.283], [10.446, 10.465, 18.708], [2.205, 5.661, 20.003], [2.089, 8.275, 20.265], [0.423, 5.608, 23.489], [0.255, 2.739, 17.914], [8.598, 4.217, 17.73], [0.522, 1.782, 19.677], [2.174, 8.273, 22.384], [7.421, 5.609, 23.489], [9.156, 2.5, 20.247], [10.442, 1.816, 14.07], [7.423, 6.861, 21.906], [9.57, 0.935, 16.296], [9.172, 8.272, 22.387], [5.684, 2.883, 20.321], [7.42, 4.137, 22.102], [5.669, 3.021, 22.391], [0.421, 9.387, 22.102], [9.17, 4.461, 23.916], [7.423, 0.356, 23.495], [7.42, 1.61, 21.914], [7.687, 2.487, 17.99], [0.422, 0.356, 23.496], [5.676, 9.709, 23.917], [2.172, 4.459, 23.919], [3.316, 4.275, 16.642], [2.314, 9.357, 16.511], [7.424, 9.39, 22.098], [9.73, 3.927, 15.88], [7.616, 6.762, 19.738], [2.444, 5.941, 15.797], [5.667, 1.653, 23.868], [7.759, 10.236, 19.242], [2.17, 6.901, 23.857], [0.521, 6.642, 19.744], [5.672, 6.904, 23.859], [3.92, 5.609, 23.487], [5.915, 9.357, 18.48], [3.918, 4.136, 22.099], [9.17, 9.708, 23.92], [9.173, 1.651, 23.868], [3.21, 7.535, 16.658], [9.26, 7.832, 20.24], [6.049, 6.001, 16.953], [2.169, 1.649, 23.87], [1.724, 9.449, 18.417], [5.669, 4.463, 23.913], [3.879, 2.0, 19.699], [3.77, 3.027, 18.076], [5.058, 7.517, 15.92], [2.17, 3.018, 22.394], [0.421, 6.86, 21.904], [3.922, 6.861, 21.904], [2.174, 9.707, 23.915], [3.133, 4.173, 11.676], [9.174, 6.902, 23.861], [2.383, 0.613, 19.284], [6.906, 5.139, 18.724], [0.422, 1.609, 21.912], [3.915, 8.605, 18.422], [6.989, 7.627, 18.042], [9.17, 3.021, 22.393], [3.668, 6.975, 19.797], [3.919, 1.61, 21.912], [5.674, 8.273, 22.385], [9.46, 5.511, 19.065], [3.924, 0.356, 23.495], [3.926, 9.389, 22.101], [5.726, 7.847, 20.22], [7.235, 1.688, 19.747], [0.422, 4.136, 22.102], [2.094, 2.871, 15.718], [3.841, 6.971, 13.097], [8.768, 10.191, 17.465], [2.087, 2.876, 20.33], [8.318, 5.609, 12.023], [7.325, 8.884, 14.441], [5.069, 4.529, 15.9], [4.076, 6.003, 17.982], [3.265, 0.584, 11.203], [0.254, 2.43, 15.944], [10.335, 6.646, 15.243], [7.255, 3.318, 14.17], [1.329, 7.417, 18.045], [3.908, 0.668, 14.596], [9.321, 8.666, 16.779], [5.338, 0.574, 19.318]]}, "structure_after_r2SCAN": {"cell_angstrom": [10.5, 10.5, 29.0], "elements": "O O O Si O Si O Si O O O Si Si O Si O Si O O Si O O O Si Si O O O Si Si O Si O Si O Si O Si O Si O O Si O Si O O O O Si O O O O O O O O O O Si O Si O Si O O O O O Si O O O O O Hf O Hf Hf Hf Hf O O O O Hf O O Hf O O Hf O O Hf O O Hf O O O Hf O O O O Hf O Hf Hf O O O Hf O Hf O Hf O Hf O O Hf O O O O O O O O O O Hf Hf O Hf O Hf O O Hf O O Rb Ta O O Rb O O Rb Ta Rb Rb O Rb O O", "tags": "0001011001011100000101101101110001101010100110110100101011000011010100011111211122112121222222122211211121212212221112121112222121121121221221121111111111111111", "positions_angstrom": [[5.747, 2.725, 7.424], [1.735, 3.892, 5.456], [0.318, 4.396, 7.602], [6.344, 2.976, 8.933], [6.294, 5.914, 7.284], [4.768, 3.755, 11.48], [1.347, 3.933, 9.827], [0.259, 4.372, 5.975], [9.318, 0.576, 5.194], [0.521, 4.922, 12.134], [5.131, 6.697, 5.188], [0.576, 8.778, 11.745], [0.618, 5.108, 9.008], [1.033, 2.283, 11.761], [8.843, 1.992, 5.854], [10.344, 5.91, 5.571], [7.461, 5.685, 8.386], [9.013, 8.357, 5.834], [1.593, 8.544, 7.558], [6.255, 9.186, 11.24], [6.5, 4.325, 5.233], [5.612, 8.995, 9.715], [10.454, 10.271, 12.154], [5.953, 2.95, 5.835], [1.646, 8.016, 9.081], [5.662, 5.179, 11.725], [3.918, 0.04, 8.421], [9.861, 5.623, 9.929], [9.843, 5.923, 11.535], [4.311, 8.949, 8.779], [9.634, 3.344, 5.364], [9.035, 6.769, 6.036], [1.346, 0.962, 8.226], [1.535, 3.802, 11.424], [5.12, 2.612, 12.473], [6.416, 5.857, 5.655], [0.585, 8.704, 10.073], [2.049, 9.017, 6.075], [7.086, 1.732, 9.673], [10.226, 0.905, 8.257], [7.079, 6.401, 9.75], [4.352, 7.884, 7.527], [3.193, 3.701, 6.184], [1.566, 6.408, 8.92], [6.904, 6.159, 11.332], [0.735, 9.336, 5.218], [3.101, 8.394, 9.7], [6.649, 7.666, 11.844], [9.304, 1.963, 7.423], [8.223, 0.967, 10.553], [8.743, 6.346, 7.608], [9.842, 10.011, 7.53], [6.702, 10.163, 16.701], [4.4, 3.028, 5.27], [7.657, 10.006, 10.949], [3.531, 5.275, 6.665], [1.944, 8.613, 12.458], [5.106, 3.455, 9.875], [7.236, 1.981, 5.519], [2.794, 10.474, 6.183], [9.833, 9.723, 5.93], [7.792, 6.409, 5.08], [10.309, 1.374, 12.447], [8.792, 1.763, 11.881], [3.943, 6.858, 6.291], [9.627, 0.888, 9.73], [7.516, 4.09, 8.703], [10.055, 7.457, 12.043], [2.828, 7.73, 5.477], [3.059, 2.506, 7.306], [2.815, 0.906, 7.535], [5.365, 9.804, 12.366], [7.657, 5.4, 16.124], [10.289, 10.546, 18.532], [2.038, 5.737, 19.826], [1.92, 8.35, 20.062], [0.249, 5.665, 23.293], [0.024, 2.853, 17.772], [8.495, 4.228, 17.572], [0.347, 1.845, 19.512], [2.0, 8.33, 22.189], [7.248, 5.666, 23.293], [8.976, 2.598, 20.05], [10.412, 1.815, 13.969], [7.249, 6.918, 21.71], [9.399, 1.012, 16.138], [8.998, 8.329, 22.192], [5.515, 2.952, 20.124], [7.246, 4.194, 21.906], [5.495, 3.078, 22.196], [0.247, 9.444, 21.906], [8.996, 4.518, 23.721], [7.249, 0.414, 23.299], [7.246, 1.668, 21.718], [7.536, 2.504, 17.788], [0.248, 0.413, 23.3], [5.503, 9.766, 23.721], [1.998, 4.516, 23.723], [3.2, 4.375, 16.477], [2.199, 9.445, 16.327], [7.251, 9.447, 21.902], [9.596, 3.97, 15.674], [7.478, 6.785, 19.562], [2.34, 6.026, 15.578], [5.493, 1.71, 23.672], [7.596, 10.294, 19.086], [1.996, 6.958, 23.661], [0.364, 6.724, 19.55], [5.498, 6.961, 23.663], [3.747, 5.666, 23.292], [5.765, 9.398, 18.34], [3.744, 4.193, 21.903], [8.996, 9.765, 23.724], [9.0, 1.708, 23.672], [3.089, 7.616, 16.469], [9.095, 7.893, 20.04], [5.935, 6.022, 16.804], [1.995, 1.706, 23.674], [1.574, 9.524, 18.218], [5.495, 4.52, 23.718], [3.713, 2.068, 19.507], [3.644, 3.076, 17.872], [4.948, 7.55, 15.756], [1.996, 3.076, 22.198], [0.248, 6.917, 21.708], [3.748, 6.918, 21.708], [2.0, 9.764, 23.719], [3.122, 4.121, 11.667], [9.0, 6.959, 23.665], [2.22, 0.692, 19.065], [6.792, 5.147, 18.553], [0.248, 1.666, 21.716], [3.767, 8.668, 18.243], [6.834, 7.652, 17.875], [8.996, 3.078, 22.197], [3.497, 7.039, 19.608], [3.745, 1.667, 21.716], [5.501, 8.33, 22.189], [9.332, 5.583, 18.856], [3.75, 0.413, 23.299], [3.752, 9.446, 21.905], [5.571, 7.914, 20.03], [7.052, 1.753, 19.56], [0.248, 4.193, 21.906], [1.962, 2.957, 15.608], [3.791, 6.901, 13.042], [8.598, 10.278, 17.31], [1.915, 2.938, 20.128], [8.297, 5.56, 11.99], [7.224, 8.737, 14.428], [4.95, 4.557, 15.715], [3.929, 6.053, 17.795], [3.242, 0.491, 11.367], [0.133, 2.491, 15.812], [10.223, 6.716, 15.192], [7.246, 3.361, 14.066], [1.21, 7.474, 17.843], [4.225, 0.901, 14.878], [9.17, 8.748, 16.644], [5.171, 0.65, 19.088]]}, "run_times": ["melt and quench of 2 cells with the learned potential PET-MAD, 64 runs (160 atoms): 2,483 to 6,581 s each on 4 vCPUs (AMD EPYC, Intel Xeon).", "r²SCAN relaxation, 122 runs (160 atoms): 119 to 1,539 s each on 16 vCPUs (AMD EPYC, Intel Xeon).", "HSE06 single point, 3 runs (160 atoms): 380 to 467 s each on 16 vCPUs (AMD EPYC)."]}